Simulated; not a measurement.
{"material": "amorphous In₀.₅Ta₀.₅O₁.₇₁N₀.₁₉ on 4H-SiC", "family": "amorphous insulators on GaN and silicon carbide", "design": {"channel": "4H-SiC", "host": "In", "guest": "Ta", "share": 0.5, "nitrogen": 0.1}, "what": "one cell of amorphous In₀.₅Ta₀.₅O₁.₇₁N₀.₁₉", "formula": "In18Ta18N6O63", "method": "Quenched from the melt with the learned potential PET-MAD, which also gave the vibrations, and relaxed with its cell in r²SCAN (our DFT code). The gap with vibrations is from one snapshot, so its difference from the gap at rest is noisy. A gap is at Γ. It passes over one filled level for every 20 anions, and up to as many empty ones that are spread over fewer than ten atoms. The optical permittivity is from r²SCAN in VASP.", "check_against_measurements": {"summary": "Barriers for holes were compared with 18 photoemission values from three groups, mostly of simple oxides on GaN. A change of insulator within one group's values was 0.63 eV off, against 1.03 eV for predicting no change, but among the metal oxides alone it was hardly better than predicting no change. Barriers for electrons failed the same check (1.6 eV off, no better than no change), and oxynitrides, the interface's own dipole and the other properties are unchecked.", "properties": {"barrier for holes": {"bar": "missed, with an error in a change of 0.63 eV, where 0.5 was allowed and predicting no change gives 1.03", "least_change_taken_as_resolved": "0.65 eV"}}, "failed": {"barrier for electrons": "an error in a change of 1.63 eV, against a bar of 0.50 and 1.60 for predicting no change"}}, "caveats": ["By our own rule, a cell is partly crystallised if its cations' strongest Bragg peak is over half a perfect crystal's. Glassy ones have 0.15 to 0.4 of it, and some lie between.", "The hybrid's gaps of these glasses can miss those of real films by about 2 eV either way. Silica's is 9.9 eV against a measured 8.9 (Afanas'ev and Stesmans, 2000), and MgO's barriers on GaN are 2.3 eV for holes and 0.1 for electrons, against a measured 1.2 and 2.8 (Supardan and colleagues, 2019)."], "caution": "Some of these results are doubtful; see the notes after them.", "quench_ps": 14.1, "partly_crystallised": false, "density_g_cm3": 7.268, "optical_permittivity_zz": 17.158, "gap_ev": {"r2scan": 3.122, "hse06": 4.017, "dielectric_dependent_pbe0": 3.19, "dielectric_dependent_pbe0_with_vibrations": 3.22}, "cations": {"In": {"anions_around": 5.389, "median_bond_angstrom": 2.174}, "Ta": {"anions_around": 5.667, "median_bond_angstrom": 1.953}}, "largest_force_left_ev_angstrom": 0.042, "structure_from_learned_potential": {"lattice_angstrom": [[11.333, 0.0, 0.0], [0.0, 11.333, 0.0], [0.0, 0.0, 11.333]], "sites_fractional": [["In", 0.7974, 0.572, 0.0293], ["O", 0.0817, 0.289, 0.5198], ["O", 0.1636, 0.8265, 0.8314], ["In", 0.7465, 0.1686, 0.5208], ["O", 0.7483, 0.989, 0.4392], ["O", 0.1221, 0.5475, 0.2417], ["O", 0.8155, 0.5509, 0.8538], ["Ta", 0.937, 0.3782, 0.5204], ["O", 0.1836, 0.3239, 0.1904], ["O", 0.9661, 0.6879, 0.52], ["O", 0.9553, 0.318, 0.2208], ["O", 0.0248, 0.7862, 0.3035], ["O", 0.0935, 0.8689, 0.046], ["O", 0.8603, 0.1944, 0.8327], ["Ta", 0.6614, 0.9833, 0.2962], ["In", 0.7337, 0.9225, 0.0136], ["Ta", 0.2009, 0.1702, 0.7615], ["O", 0.7894, 0.7316, 0.3656], ["In", 0.0153, 0.9354, 0.2017], ["Ta", 0.2523, 0.2945, 0.4565], ["O", 0.1729, 0.75, 0.5923], ["In", 0.4808, 0.2519, 0.6909], ["Ta", 0.9962, 0.8281, 0.915], ["O", 0.6154, 0.2952, 0.8127], ["O", 0.6978, 0.6005, 0.1849], ["O", 0.7973, 0.3404, 0.6057], ["O", 0.6259, 0.8427, 0.1822], ["Ta", 0.6377, 0.7201, 0.297], ["N", 0.5511, 0.0616, 0.6707], ["O", 0.575, 0.235, 0.4957], ["O", 0.1799, 0.5222, 0.03], ["O", 0.3598, 0.1424, 0.8088], ["In", 0.3749, 0.5754, 0.4341], ["In", 0.1794, 0.8239, 0.4105], ["O", 0.7118, 0.1668, 0.2869], ["Ta", 0.4742, 0.5527, 0.6785], ["O", 0.3787, 0.4747, 0.1818], ["N", 0.5157, 0.0643, 0.3005], ["O", 0.0177, 0.3328, 0.9877], ["Ta", 0.5629, 0.4755, 0.167], ["In", 0.6474, 0.2437, 0.9894], ["O", 0.2835, 0.6859, 0.3179], ["In", 0.3277, 0.0524, 0.3194], ["Ta", 0.5431, 0.241, 0.3338], ["Ta", 0.8776, 0.1741, 0.2307], ["Ta", 0.0324, 0.1021, 0.4902], ["O", 0.474, 0.462, 0.5427], ["In", 0.487, 0.0063, 0.8394], ["N", 0.9016, 0.9677, 0.9092], ["O", 0.6705, 0.4246, 0.0453], ["Ta", 0.9602, 0.1753, 0.9587], ["Ta", 0.2659, 0.5986, 0.1686], ["In", 0.7277, 0.4256, 0.7545], ["Ta", 0.4788, 0.7381, 0.9631], ["O", 0.3157, 0.1073, 0.1235], ["O", 0.9914, 0.4846, 0.6432], ["O", 0.323, 0.2471, 0.5949], ["O", 0.4128, 0.9009, 0.9715], ["O", 0.9325, 0.537, 0.1422], ["O", 0.2054, 0.9322, 0.2472], ["O", 0.3913, 0.6813, 0.5956], ["O", 0.9025, 0.0929, 0.6011], ["O", 0.1076, 0.116, 0.8889], ["N", 0.6358, 0.5806, 0.6955], ["O", 0.9645, 0.0593, 0.3278], ["O", 0.8851, 0.7435, 0.0036], ["O", 0.9069, 0.4799, 0.4032], ["O", 0.8936, 0.2304, 0.422], ["Ta", 0.0454, 0.641, 0.6572], ["O", 0.4102, 0.4298, 0.7743], ["O", 0.6156, 0.3949, 0.3034], ["O", 0.1371, 0.0909, 0.6332], ["O", 0.5155, 0.6065, 0.052], ["O", 0.673, 0.091, 0.6712], ["O", 0.3798, 0.8912, 0.7144], ["O", 0.6213, 0.0639, 0.9562], ["O", 0.1909, 0.597, 0.752], ["O", 0.3183, 0.7301, 0.077], ["O", 0.4028, 0.6736, 0.827], ["O", 0.2368, 0.4573, 0.4526], ["O", 0.5127, 0.2916, 0.1337], ["O", 0.7982, 0.9864, 0.1805], ["O", 0.7838, 0.8537, 0.6645], ["In", 0.824, 0.0212, 0.7497], ["In", 0.2676, 0.9217, 0.0752], ["O", 0.18, 0.1411, 0.399], ["O", 0.8138, 0.204, 0.0664], ["O", 0.039, 0.9329, 0.4921], ["N", 0.3733, 0.2645, 0.3317], ["In", 0.2469, 0.453, 0.8644], ["O", 0.3147, 0.3243, 0.9827], ["In", 0.8684, 0.8487, 0.4993], ["In", 0.9482, 0.6265, 0.3104], ["Ta", 0.0571, 0.4199, 0.1288], ["In", 0.4805, 0.9283, 0.55], ["N", 0.6301, 0.7956, 0.9114], ["O", 0.5177, 0.6051, 0.3139], ["O", 0.3268, 0.9278, 0.4571], ["O", 0.5778, 0.8426, 0.4018], ["In", 0.7379, 0.712, 0.7751], ["O", 0.9623, 0.7255, 0.7718], ["O", 0.161, 0.3252, 0.7673], ["Ta", 0.2768, 0.7626, 0.7284], ["Ta", 0.3332, 0.2723, 0.1322], ["O", 0.9966, 0.1005, 0.1144]]}, "structure_after_r2scan": {"lattice_angstrom": [[11.367, 0.017, 0.289], [0.017, 11.379, -0.21], [0.289, -0.21, 11.344]], "sites_fractional": [["In", 0.8104, 0.5717, 0.0224], ["O", 0.0788, 0.2907, 0.5291], ["O", 0.1625, 0.8261, 0.831], ["In", 0.7443, 0.1699, 0.522], ["O", 0.75, 0.988, 0.4394], ["O", 0.1206, 0.5467, 0.2423], ["O", 0.8143, 0.5541, 0.8449], ["Ta", 0.9343, 0.381, 0.528], ["O", 0.1848, 0.3253, 0.1884], ["O", 0.9741, 0.6864, 0.5204], ["O", 0.9565, 0.3185, 0.2276], ["O", 0.0105, 0.7913, 0.3138], ["O", 0.0938, 0.8728, 0.0438], ["O", 0.8403, 0.1943, 0.8547], ["Ta", 0.6627, 0.982, 0.2998], ["In", 0.7315, 0.9152, 0.0159], ["Ta", 0.199, 0.1733, 0.7563], ["O", 0.7821, 0.7119, 0.3741], ["In", 0.0117, 0.9311, 0.2035], ["Ta", 0.2506, 0.2974, 0.4644], ["O", 0.1785, 0.7521, 0.5912], ["In", 0.4778, 0.25, 0.6946], ["Ta", 0.9977, 0.8323, 0.9146], ["O", 0.6053, 0.2956, 0.8186], ["O", 0.6929, 0.6022, 0.1692], ["O", 0.7924, 0.3419, 0.611], ["O", 0.6449, 0.8402, 0.1821], ["Ta", 0.6411, 0.7156, 0.2947], ["N", 0.5484, 0.0648, 0.6752], ["O", 0.5717, 0.2399, 0.5003], ["O", 0.1829, 0.5201, 0.0308], ["O", 0.3508, 0.1383, 0.8064], ["In", 0.3687, 0.5762, 0.4275], ["In", 0.1781, 0.8307, 0.4106], ["O", 0.7173, 0.1704, 0.3085], ["Ta", 0.4765, 0.5525, 0.6644], ["O", 0.3761, 0.4704, 0.1848], ["N", 0.5217, 0.0728, 0.293], ["O", 0.015, 0.327, 0.9916], ["Ta", 0.5645, 0.4725, 0.156], ["In", 0.6646, 0.2355, 0.979], ["O", 0.2778, 0.6851, 0.3177], ["In", 0.3317, 0.0539, 0.3161], ["Ta", 0.5437, 0.248, 0.3398], ["Ta", 0.8801, 0.1733, 0.2409], ["Ta", 0.0307, 0.1052, 0.4933], ["O", 0.477, 0.4679, 0.5221], ["In", 0.4834, 0.0097, 0.845], ["N", 0.8984, 0.9695, 0.9112], ["O", 0.6819, 0.4211, 0.0373], ["Ta", 0.9547, 0.168, 0.9652], ["Ta", 0.2672, 0.5952, 0.1671], ["In", 0.7143, 0.4273, 0.7641], ["Ta", 0.479, 0.728, 0.9585], ["O", 0.3214, 0.1089, 0.1225], ["O", 0.9908, 0.4893, 0.6466], ["O", 0.3184, 0.2483, 0.5993], ["O", 0.4195, 0.8938, 0.9725], ["O", 0.9327, 0.5339, 0.1434], ["O", 0.2034, 0.933, 0.248], ["O", 0.3963, 0.6828, 0.5905], ["O", 0.8992, 0.104, 0.6086], ["O", 0.0991, 0.116, 0.8802], ["N", 0.6352, 0.5768, 0.6892], ["O", 0.9714, 0.0614, 0.33], ["O", 0.8932, 0.7437, 0.0061], ["O", 0.9088, 0.4776, 0.4109], ["O", 0.8993, 0.2309, 0.4274], ["Ta", 0.0503, 0.6427, 0.655], ["O", 0.41, 0.4312, 0.7593], ["O", 0.612, 0.3968, 0.2938], ["O", 0.1358, 0.0934, 0.6293], ["O", 0.5049, 0.5906, 0.0407], ["O", 0.6705, 0.0891, 0.6703], ["O", 0.3762, 0.8933, 0.7187], ["O", 0.6304, 0.0546, 0.9482], ["O", 0.193, 0.5985, 0.7475], ["O", 0.3192, 0.7275, 0.0788], ["O", 0.4058, 0.6741, 0.8188], ["O", 0.2311, 0.4601, 0.4616], ["O", 0.5139, 0.2965, 0.1222], ["O", 0.8024, 0.992, 0.1859], ["O", 0.7866, 0.8555, 0.6638], ["In", 0.8161, 0.0233, 0.755], ["In", 0.2676, 0.9203, 0.0742], ["O", 0.1811, 0.1467, 0.3998], ["O", 0.8143, 0.2037, 0.0834], ["O", 0.0365, 0.9371, 0.4971], ["N", 0.3747, 0.269, 0.3356], ["In", 0.2504, 0.4551, 0.8623], ["O", 0.3192, 0.3224, 0.9789], ["In", 0.8701, 0.845, 0.493], ["In", 0.9507, 0.6221, 0.3167], ["Ta", 0.0562, 0.4139, 0.1305], ["In", 0.4761, 0.93, 0.551], ["N", 0.6347, 0.7798, 0.9175], ["O", 0.5145, 0.6087, 0.3054], ["O", 0.3283, 0.9322, 0.4522], ["O", 0.5777, 0.8483, 0.3912], ["In", 0.7402, 0.7103, 0.7655], ["O", 0.9624, 0.7308, 0.7701], ["O", 0.1579, 0.3279, 0.7746], ["Ta", 0.2798, 0.7616, 0.7246], ["Ta", 0.3374, 0.2745, 0.1266], ["O", 0.9983, 0.1, 0.1142]]}, "notes_on_the_results": {"known_limit": "Against 12 measured cases on GaN and SiC, ten of this method's conduction edges were within about 0.8 eV, as often high as low. MgO's was about 3 eV too low, and that of an oxide of Al and Ti 1.5 eV too high. So a change in the barrier for electrons between insulators was no better than predicting none. "}, "run_times": ["r²SCAN and HSE06 on the channel's crystal in our DFT code (8 atoms): 8 s on 16 vCPUs (Intel Xeon).", "melt, quench and vibrations of the glass with PET-MAD, 6 runs (105 atoms): 2,092 to 3,277 s each on 4 vCPUs (AMD EPYC).", "r²SCAN relaxation of the glass in our DFT code, 6 runs (105 atoms): 277 to 630 s each on 16 vCPUs (AMD EPYC, Intel Xeon).", "levels of the glass in our DFT code, once with HSE06 and twice with dielectric-dependent PBE0, 6 runs (105 atoms): 252 to 620 s each on 16 vCPUs (AMD EPYC, Intel Xeon).", "melt and quench of the insulator on the channel with PET-MAD, 10 runs (278 atoms): 960 to 1,869 s each on 16 vCPUs (AMD EPYC, Intel Xeon).", "r²SCAN relaxation of the stack in our DFT code, 10 runs (374 atoms): 170 to 599 s each on 16 vCPUs (AMD EPYC, Intel Xeon)."]}